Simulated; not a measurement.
{"formula": "AgBOF2", "space_group": "P2_1/c", "property": "refractive index and optical absorption", "method": {"name": "r²SCAN by independent particles, moved to HSE06's gap, without excitons, local fields, phonons or spin–orbit coupling", "program": "dft", "known_error": "In our tests on 54 crystals with direct gaps over 1.2 eV, it missed the refractive index measured below the gap by 3% on average, while Abbe numbers were about a quarter too high, and absorption near the edge was often only half the measured."}, "notes": ["The remaining notes are on the crystal's structure and ground state.", "r²SCAN puts Cu's and Ag's filled d levels too high, so such a compound's gap is typically 1 to 2 eV too narrow, and can close."], "caution": "Some of these results are doubtful; see the notes after them.", "structure": {"cell": {"a": 9.39, "b": 6.569, "c": 14.519, "beta": 128.65}, "sites": [["Ag", "4e", 0.1029, 0.0763, 0.4159], ["Ag", "4e", 0.2883, 0.5699, 0.581], ["Ag", "4e", 0.3224, 0.7527, 0.843], ["B", "4e", 0.1052, 0.1066, 0.1805], ["B", "4e", 0.2976, 0.1266, 0.6881], ["B", "4e", 0.3593, 0.2437, 0.8736], ["O", "4e", 0.1873, 0.1949, 0.134], ["O", "4e", 0.2239, 0.0976, 0.3079], ["O", "4e", 0.3455, 0.0821, 0.8016], ["F", "4e", 0.0472, 0.5941, 0.6341], ["F", "4e", 0.0618, 0.7144, 0.3635], ["F", "4e", 0.1994, 0.5477, 0.1113], ["F", "4e", 0.3431, 0.1593, 0.9578], ["F", "4e", 0.4569, 0.146, 0.6972], ["F", "4e", 0.4602, 0.669, 0.0565]], "relaxed_in": "r²SCAN", "starting_structure": "a guess, made by putting other elements into another crystal's structure, and relaxing or resizing it with learned potentials"}, "values": {"refractive_index_at_long_wavelengths": 1.6, "electronic_permittivity": 2.57, "refractive_index_at_589_nm": 1.62, "birefringence_at_long_wavelengths": 0.004, "birefringence_at_589_nm": 0.004, "abbe_number": 65, "onset_of_direct_absorption_at_1_per_μm_eV": 5.0, "onset_above_band_gap_eV": 0.78, "onset_of_direct_absorption_at_10_per_μm_eV": 7.06, "direct_absorption_at_589_nm_per_μm": 0, "efficiency_of_an_ideal_solar_cell_0.5_μm_thick_by_direct_absorption_percent": 0.0}, "ground_state": {"method": "r²SCAN", "program": "dft", "energy_above_hull_meV_per_atom": 0, "magnetic_order": "none"}, "notes_on_the_results": {"notes": ["Every transition is moved up by 1.47 eV, which makes the least direct gap 4.28 eV, as in HSE06. The band gap in HSE06 is 4.22 eV, and without phonons nothing is absorbed between the two.", "The transition across r²SCAN's least direct gap, at Γ, is forbidden or nearly so: its Kane energy 2|p|²/m is under 0.01 eV. No transition at that point up to 3.0 eV higher has a mean Kane energy of 1 eV.", "Direct absorption that is under 1 per μm, but can still matter in a thick piece, begins at the least direct gap of 4.28 eV.", "Some polarisation reaches 1 per μm at 4.91 eV, and at 5.10 eV all of them do, a spread of 0.19 eV. The first polarisation lies at 17° from c and the last along b, 90° apart.", "Up to 11 eV, the mean ε₂, smoothed by 0.1 eV, has a peak of 2.0 at 10.3 eV.", "Spin–orbit coupling, which is left out, narrows the band gap by 0.06 eV, and may move the onsets by as much.", "The onsets share the error of HSE06's gap. In our tests on crystals other than halides to which it gave 4 to 6 eV, HSE06 missed 14 measured band gaps by 0.4 eV on average, nearly always too narrow, and 28 edges of absorption by as much, either way."]}, "run_times": {"this_property": ["HSE06 single point with band energies (60 atoms, 18 k-points, bands at 7 k-points): 39 s on 32 vCPUs (AMD EPYC).", "r²SCAN single point with independent-particle optics (60 atoms, 24 k-points, 12-point k-mesh for the optics, 411 bands, k·p interpolation between the k-points): 88 s on 16 vCPUs (Intel Xeon).", "r²SCAN single point with independent-particle optics (60 atoms, 24 k-points, 1 k-point for the optics, 88 empty bands): 33 s on 16 vCPUs (Intel Xeon).", "Together these used 53 vCPU-minutes."]}}